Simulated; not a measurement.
{"fragment": "(CH3)3CNH2", "formula": "C4H11N", "covered_by": "Cl*, 6 in the cell, or 6.0 a nm²", "face": "Rh(111)", "about": "Part of a network of reactions for the thermal atomic layer deposition of Rh on itself. The slab was cut from the crystal at rev-vdW-DF2's lattice (a = 3.811 Å), and is 6.6 Å thick, with its lowest 50% of atoms held. In rev-vdW-DF2's tests of this slab with Cl, CO and an adatom, a finer k-mesh than the energies' moved an energy of adsorption by up to 0.01 eV (0.6%), a wider cell (where the site was the same) by 0.04 eV (2.1%), and more held layers by 0.06 eV (3.0%), where the percentages are of those energies' mean size. The clean slab has no moment in rev-vdW-DF2, but r²SCAN+rVV10 has a magnetic state that is 3 meV an atom lower, which isn't used.", "method": "Plane-wave PAW DFT in our DFT code. rev-vdW-DF2 made the structures and vibrations, from starts that learned potentials proposed, and r²SCAN+rVV10, optB88-vdW and RPBE are single points on those structures. optB88-vdW is close kin to rev-vdW-DF2, so their agreement shows little. RPBE has no dispersion, so it binds large fragments too weakly, to the slab and to each other. A star marks what is adsorbed. Energies are electronic, with no zero-point energy unless they say so. PET-MAD ran with D3 dispersion. The slab is Rh64, with its lowest 32 atoms held, in a cell of 1.01 nm² by 25 Å, with a dipole correction. Its k-mesh is 2×2 shifted for structures and 3×3 shifted for energies, which are extrapolated from a Gaussian smearing of 0.2 eV. Each energy had a search for lower electronic states. rev-vdW-DF2's also tested for a magnet, and the other methods have spin only where it found one. In a bond or a structure the slab's atoms are marked (s) and the layer's (l), and z is from the slab's highest atom under the layer alone. Atoms count as bonded within 1.22 times the sum of their covalent radii plus 0.1 Å, and hollows of different stacking aren't told apart. Wavenumbers are with the slab held still, so by the reduced mass the stretch of a bond to one of its atoms is too low, by up to about half where that atom is much the lighter. The layer is held still too, so the stretch of a heavy atom's bond to one of its light atoms can be several times too low. The layer's copies are spectators, and whatever the equation names is added to them. Every structure has that same count, which stay whole on the slab but are arranged anew, and its energy is taken against the layer alone, as its own search arranged it, which needn't be the lowest way. What is added can squeeze the spectators into the rest of a small cell, which can cost more than on a wide face at this coverage. Only a metal atom that is added, bare or in a complex, may bond to spectators, and not if one of its ligands is their like. Any other bond to one counts as another species, and so as another step. Whether such a layer would form, or last at a process's temperature, isn't tested here.", "the_layer_alone_in_rev-vdW-DF2": {"copies_by_their_bonds": {"Cl to 3 Rh": 4, "Cl to 2 Rh": 2}}, "known_errors": ["Against 9 binding energies of H, O and small molecules on Ru, Rh and Ir, derived from measurements, the mean absolute error was 0.33 eV (29% of the mean size) in rev-vdW-DF2, 0.49 (43%) in r²SCAN+rVV10, 0.33 (29%) in optB88-vdW and 0.29 (25%) in RPBE. In rev-vdW-DF2, all of them were too strong. RPBE's error is mostly that of NH₃ and two alkanes, which it binds too weakly or not at all. In rev-vdW-DF2, 7 differences between them of over 0.2 eV (0.61 on average) were 25% off, and 100% had the right sign. So rev-vdW-DF2 missed our pass mark (0.2 eV and 25%, with differences under 50% off and 85% right in sign). Trends between faces are barely tested. No measured case had a halogen, a precursor or a large ligand, or was on Mo or a compound.", "That check is of clean faces. Among spectators only two values were checked, water's binding among O on Ru and CO's barrier to burning among O on Rh (with 0.44 of a layer, against the measured 0.5), and the mean absolute error was 0.18 eV (20% of the mean size) in rev-vdW-DF2, 0.33 (37%) in r²SCAN+rVV10, 0.18 (21%) in optB88-vdW and 0.27 (30%) in RPBE. These are too few for a pass.", "A lower arrangement may exist. A fragment that is no step's reactant has seldom had such a start.", "Of 161 random states and tops on covered faces, a search twice as long from another seed found one lower by over 0.1 eV for 29 (18%), by 1.12 eV at most, and only a higher one for 25. It found one for 1 of the 2 that had none.", "In 14 random cases with no spin in the narrower cells, VASP's r²SCAN+rVV10 gave the saddles' heights over their two ends within 0.008 eV of this program's on average (1.0% of their mean size), and 0.04 eV at worst."], "search": "The learned potential PET-MAD relaxed 72 starts, and then 32 changes to the lowest. Another learned potential relaxed the lowest again. DFT relaxed 4 of the proposed structures.", "reaction": "(CH3)3CNH2(g) → (CH3)3CNH2*", "its_energy_eV": {"covered": {"rev-vdW-DF2": -1.23, "r²SCAN+rVV10": -1.47, "optB88-vdW": -1.39, "RPBE": 0.08, "range": "1.55 eV, 149% of their mean size (0.24 eV without RPBE)", "signs": "differ, but only by RPBE's"}, "clean": {"rev-vdW-DF2": -1.44, "r²SCAN+rVV10": -1.67, "optB88-vdW": -1.51, "RPBE": -0.32}}, "rise_from_the_clean_face_eV": {"rev-vdW-DF2": 0.21, "r²SCAN+rVV10": 0.2, "optB88-vdW": 0.12, "RPBE": 0.39, "range": "0.27 eV, 117% of their mean size (0.09 eV without RPBE)", "signs": "agree"}, "in_rev-vdW-DF2": {"bonded": "N to 1 Rh", "bonded_on_the_clean_face": "N to 1 Rh", "bonds_to_the_slab_Å": {"N14–Rh(s)": [2.21]}, "own_bonds_Å": {"C1–C5": 1.52, "C5–C6": 1.52, "C5–C10": 1.54, "C5–N14": 1.52}, "bader_charge_e": 0.21, "bader_charges_e": {"C1": 0.02, "C5": 0.3, "C6": 0.02, "C10": 0.01, "N14": -0.94}, "work_function_eV": {"the_layer_alone": 5.45, "with_it": 4.73}, "wavenumbers_cm-1": "80 86 106 119 137 178 229 281 289 317 376 401 430 516 611 732 848 913 924 947 1006 1010 1127 1141 1171 1254 1327 1352 1359 1382 1422 1429 1431 1445 1457 1462 1542 2935 2948 2953 3002 3010 3014 3020 3043 3058 3262 3321", "to_the_nearest_spectators_Å": ["H16–Cl(l) 2.41", "H15–Cl(l) 2.46", "H8–Cl(l) 2.65"], "structure_Å": "C1 0.00 0.00 3.81; H2 0.35 0.34 4.80; H3 -1.07 0.23 3.73; H4 0.54 0.57 3.04; C5 0.25 -1.49 3.66; C6 1.73 -1.82 3.82; H7 2.06 -1.57 4.83; H8 2.33 -1.24 3.11; H9 1.92 -2.89 3.65; C10 -0.58 -2.28 4.68; H11 -0.29 -1.98 5.70; H12 -1.66 -2.08 4.56; H13 -0.42 -3.36 4.58; N14 -0.22 -1.96 2.29; H15 -1.24 -1.80 2.28; H16 -0.11 -2.98 2.29; Rh(s) 0.20 -1.56 0.16; Cl(l) 0.94 -5.13 2.02; Cl(l) -3.29 -0.46 2.01; Cl(l) 4.31 -2.44 1.82"}, "run_times": ["a search for a fragment's layers with the learned potential PET-MAD (80 atoms): 1,320 s on 16 vCPUs (AMD EPYC).", "anneals by molecular dynamics, and relaxations with a learned potential, and not DFT (70 atoms): 82 s on one shared H100.", "relaxations with a learned potential, and not DFT, 2 runs (70 to 86 atoms): 1 to 2 s each on one shared H100.", "rev-vdW-DF2 relaxation of a slab in our DFT code, 8 runs (70 to 86 atoms): 43 to 389 s each on 16 vCPUs (AMD EPYC, Intel Xeon).", "rev-vdW-DF2 single point on a slab in our DFT code, with a search for lower electronic states, 4 runs (70 to 86 atoms): 23 to 1,032 s each on 16 vCPUs (AMD EPYC, Intel Xeon).", "a search for a fragment's poses with the learned potential PET-MAD (80 atoms): 501 s on 16 vCPUs (AMD EPYC).", "a search for a fragment's poses among spectators with the learned potential PET-MAD (86 atoms): 536 s on 16 vCPUs (Intel Xeon).", "r²SCAN+rVV10 single point on a slab in our DFT code, with a search for lower electronic states, 2 runs (70 to 86 atoms): 138 to 356 s each on 16 vCPUs (AMD EPYC, Intel Xeon).", "optB88-vdW single point on a slab in our DFT code, with a search for lower electronic states, 2 runs (70 to 86 atoms): 42 to 141 s each on 16 vCPUs (AMD EPYC, Intel Xeon).", "RPBE single point on a slab in our DFT code, with a search for lower electronic states, 2 runs (70 to 86 atoms): 34 to 41 s each on 16 vCPUs (AMD EPYC).", "rev-vdW-DF2 force constants of an adsorbate by finite differences in our DFT code, 3 runs (86 atoms): 511 to 643 s each on 16 vCPUs (AMD EPYC)."]}